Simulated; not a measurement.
{"formula": "YPdTeO6", "space_group": "P-31c", "property": "phonon spectrum", "method": {"name": "harmonic phonons by finite displacements in r²SCAN", "program": "Our DFT code for the forces and phonopy 4.13 for the interpolation, with our own scripts for the force constants and sums", "known_error": "In our tests of r²SCAN, 11 of 136 crystals with a measured structure had an imaginary mode, and in 7 crystals whose lowest mode was at 20i to 73i cm⁻¹, VASP's lay within 9 cm⁻¹ of it."}, "notes": ["The force constants are from frozen waves at 6 distinct wavevectors, on a superlattice that is at least 10 Å across.", "Its magnetic state has less symmetry than its space group, as has any distortion that comes with it, which can split modes, and where it makes two kinds of one named point, the softer is listed.", "The LO–TO splitting is from Born charges and ε∞ found by perturbation theory in our DFT code with PBEsol+U, on the crystal as relaxed in PBEsol+U, with a U of 3.5 eV on Pd, so the longitudinal modes and the highest frequency are less sure than the rest.", "The optical frequencies at Γ are without the shift of the longitudinal modes.", "The zone's boundary is listed only where a wave doubles the cell.", "The dispersion's lines are in the reciprocal axes of the conventional cell, and run from Γ up to the wave that doubles the primitive cell. A point with * is interpolated, which is least sure for the lowest branches, and can make a real mode imaginary. At ζ = 0 the longitudinal modes have their shift for that direction. The moments make some equivalent directions unlike. Each line is only one of those, and its indices don't say which.", "A negative frequency is an imaginary one.", "The values leave out spin–orbit coupling.", "The remaining notes are on the crystal's structure and ground state.", "r²SCAN can choose the wrong magnetic order, or give one to a crystal that really has none."], "caution": "Some of these results are doubtful; see the notes after them.", "values": {"has_imaginary_modes": true, "most_imaginary_frequency_cm-1": -212, "most_imaginary_at": "Γ", "highest_frequency_cm-1": 729, "optical_frequencies_at_gamma_cm-1": [-212, -180, 98, 98, 127, 139, 142, 158, 164, 170, 172, 177, 187, 225, 229, 230, 260, 264, 285, 294, 301, 308, 313, 325, 341, 342, 355, 370, 373, 440, 443, 455, 467, 498, 498, 523, 525, 562, 566, 567, 584, 595, 601, 614, 638, 651, 662, 668, 710, 710, 715], "highest_longitudinal_frequency_at_gamma_cm-1": 716, "frequencies_at_zone_boundary_cm-1": {"A": [-198, -198, 60, 60, 63, 63, 86, 86, 158, 158, 162, 162, 171, 171, 208, 208, 215, 215, 245, 245, 280, 280, 297, 297, 308, 308, 336, 336, 359, 359, 365, 365, 449, 449, 464, 464, 498, 498, 526, 526, 565, 565, 588, 588, 592, 592, 645, 645, 664, 664, 706, 706, 714, 714], "M": [-172, -89, 69, 88, 89, 121, 128, 131, 141, 146, 149, 161, 164, 177, 177, 193, 212, 228, 249, 249, 251, 258, 284, 304, 310, 320, 323, 330, 353, 355, 374, 383, 434, 445, 461, 466, 517, 525, 527, 535, 567, 570, 584, 589, 591, 610, 627, 641, 648, 659, 662, 700, 708, 725], "L": [-137, -137, 90, 90, 96, 96, 127, 127, 143, 143, 156, 156, 169, 169, 187, 187, 216, 216, 247, 247, 262, 262, 291, 291, 315, 315, 328, 328, 355, 355, 379, 379, 438, 438, 464, 464, 521, 521, 531, 531, 568, 568, 582, 582, 605, 605, 632, 632, 653, 653, 680, 680, 720, 720]}, "dispersion_cm-1": {"(ζ, 0, 0)": {"ζ = 0": [-212, -180, 0, 0, 0, 98, 98, 127, 139, 143, 158, 164, 170, 177, 187, 192, 225, 229, 230, 260, 264, 285, 295, 301, 308, 313, 338, 341, 345, 355, 370, 373, 440, 455, 467, 496, 498, 523, 525, 527, 566, 567, 571, 595, 600, 601, 614, 651, 662, 668, 669, 710, 715, 716], "ζ = 1/4*": [-167, -137, 57, 71, 89, 102, 110, 116, 143, 149, 156, 162, 168, 174, 183, 196, 208, 222, 243, 260, 273, 279, 283, 286, 304, 318, 322, 335, 354, 359, 368, 371, 442, 450, 452, 483, 515, 521, 527, 532, 567, 569, 576, 591, 598, 609, 614, 650, 654, 665, 665, 704, 709, 722], "ζ = 1/2": [-172, -89, 69, 88, 89, 121, 128, 131, 141, 146, 149, 161, 164, 177, 177, 193, 212, 228, 249, 249, 251, 258, 284, 304, 310, 320, 323, 330, 353, 355, 374, 383, 434, 445, 461, 466, 517, 525, 527, 535, 567, 570, 584, 589, 591, 610, 627, 641, 648, 659, 662, 700, 708, 725]}, "(ζ, ζ, 0)": {"ζ = 0": [-209, -180, 0, 0, 0, 98, 98, 127, 139, 143, 158, 164, 170, 175, 187, 194, 225, 229, 231, 260, 264, 285, 295, 301, 308, 313, 334, 341, 343, 362, 370, 373, 441, 455, 467, 495, 498, 507, 525, 535, 564, 567, 576, 595, 599, 601, 615, 651, 651, 668, 682, 710, 715, 715], "ζ = 1/3*": [-121, -114, 103, 108, 109, 115, 119, 125, 137, 141, 148, 151, 162, 163, 198, 203, 212, 223, 224, 229, 262, 267, 286, 300, 316, 320, 324, 329, 344, 351, 367, 378, 443, 445, 458, 463, 504, 513, 534, 536, 568, 573, 586, 591, 598, 607, 627, 629, 654, 658, 685, 694, 710, 716], "ζ = 1/2": [-151, -99, 69, 89, 100, 113, 127, 134, 134, 137, 148, 156, 161, 177, 180, 204, 209, 224, 229, 236, 269, 271, 281, 293, 306, 308, 319, 330, 340, 346, 388, 400, 442, 448, 457, 461, 502, 508, 532, 538, 566, 576, 584, 592, 605, 610, 621, 640, 642, 664, 691, 693, 706, 716]}, "(0, 0, ζ)": {"ζ = 0": [-212, -180, 0, 0, 0, 98, 98, 127, 140, 142, 164, 170, 172, 177, 187, 194, 225, 229, 230, 260, 285, 285, 294, 301, 308, 313, 325, 341, 342, 356, 370, 373, 443, 455, 460, 467, 498, 498, 525, 525, 562, 567, 584, 585, 595, 601, 638, 651, 658, 668, 696, 709, 710, 715], "ζ = 1/4*": [-208, -185, 32, 33, 46, 86, 86, 116, 148, 150, 164, 169, 170, 175, 194, 200, 222, 224, 236, 256, 281, 284, 295, 299, 308, 310, 330, 340, 348, 358, 367, 371, 445, 453, 461, 466, 498, 498, 525, 526, 563, 567, 585, 587, 593, 598, 640, 649, 660, 667, 699, 709, 711, 715], "ζ = 1/2": [-198, -198, 60, 60, 63, 63, 86, 86, 158, 158, 162, 162, 171, 171, 208, 208, 215, 215, 245, 245, 280, 280, 297, 297, 308, 308, 336, 336, 359, 359, 365, 365, 449, 449, 464, 464, 498, 498, 526, 526, 565, 565, 588, 588, 592, 592, 645, 645, 664, 664, 706, 706, 714, 714]}}, "density_of_states": {"bin_width_cm-1": 40, "percent_of_modes": [0, 2, 6, 10, 7, 7, 5, 8, 7, 4, 0, 7, 4, 4, 9, 6, 5, 6, 1], "percent_imaginary": 3.7}, "mean_frequency_cm-1": null, "zero_point_energy_meV_per_atom": null, "vibrational_entropy_J_per_K_mol_atoms": null, "isochoric_heat_capacity_J_per_K_mol_atoms": null}, "structure": {"cell": {"a": 5.25, "c": 9.664}, "sites": [["Y", "2b", 0, 0, 0], ["Pd", "2c", "1/3", "2/3", 0.25], ["Te", "2d", "2/3", "1/3", 0.25], ["O", "12i", 0.024, 0.3674, 0.6377]], "relaxed_in": "r²SCAN", "starting_structure": "a calculated one from the Alexandria database"}, "ground_state": {"method": "r²SCAN", "program": "our DFT code", "energy_above_hull_meV_per_atom": 16, "magnetic_order": "antiferromagnetic"}, "notes_on_the_results": {"notes": ["There are imaginary modes at 6 of the 6 wavevectors that were calculated. The lowest calculated mode is 212i cm⁻¹ at Γ. It has 96% of its kinetic energy on O. O moves furthest. So the crystal would distort at 0 K, unless zero-point motion prevents it. Heat can make such a structure stable, which harmonic phonons can't show.", "The sums over the modes don't count as values, since they need every mode to be real. With every imaginary mode, which is 3.7% of all, taken as a real one of the same size, the sums over the zone give a mean frequency of 366 cm⁻¹, a zero-point energy of 68.1 meV per atom, and at 298 K an entropy of 19.0 and a heat capacity of 18.8 J/(K·mol of atoms). The lowest gap in the spectrum runs from 400 to 434 cm⁻¹.", "The forces are those of its calculated antiferromagnetic order at 0 K.", "The remaining notes are on the crystal's structure and ground state.", "A distortion to a lower symmetry strains the crystal by up to 1.9% and shifts atoms by up to 0.07 Å, which is averaged out in the structure that is given.", "Without a U, the gap in r²SCAN of a compound with moments on an open d shell can be several times too narrow."]}, "run_times": {"this_property": ["Our DFT code, r²SCAN single point, 134 runs (spin-polarised): from 37 s to 2.7 min (both of those: 18 atoms, 256 k-points) on 16 vCPUs (AMD EPYC), summing to 3.6 h.", "Our DFT code, PBEsol+U single point, 4 runs (18 atoms, spin-polarised): from 11 s (24 k-points, light settings) to 20 s (48 k-points) on 4 vCPUs (AMD EPYC), summing to 62 s.", "Our DFT code, PBEsol+U single point (18 atoms, 192 k-points, spin-polarised): 22 s on 16 vCPUs (AMD EPYC).", "Our DFT code, PBEsol+U search for the lowest filling of the orbitals, 2 runs (18 atoms, 12 k-points, spin-polarised, light settings): 9 to 20 s each on 4 vCPUs (AMD EPYC).", "Our DFT code, PBEsol+U relaxation, 2 runs (18 atoms, spin-polarised): 24 s (160 k-points, 2 steps) and 47 s (108 k-points, 11 steps) on 16 vCPUs (AMD EPYC).", "Our DFT code, PBEsol+U single point with band energies, 2 runs (18 atoms, 160 k-points, spin-polarised): 30 s (bands at 49 k-points) and 48 s (bands at 181 k-points) on 16 vCPUs (AMD EPYC).", "Our DFT code, PBEsol+U DFPT permittivity and Born charges with their ground state (18 atoms, 96 k-points, further k-points of its own for the field's response, spin-polarised): 64 s on 16 vCPUs (AMD EPYC).", "phonopy, phonon spectrum and thermal properties from given force constants (18 atoms): 8 s on 4 vCPUs (AMD EPYC).", "phonopy, phonon density of states from given force constants (18 atoms): 4 s on 4 vCPUs (AMD EPYC).", "phonopy, phonon dispersion from given force constants (18 atoms): 2 s on 4 vCPUs (AMD EPYC).", "Together these used 58 vCPU-hours."]}}